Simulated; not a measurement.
{"formula": "NaNbO3", "space_group": "Pbcm", "property": "the band gap in LAK, TASK, mTASK or HLE17, semilocal stand-ins for a hybrid", "method": {"name": "a meta-GGA made for gaps, starting from the crystal as relaxed in r²SCAN", "program": "VASP 6.6.1", "settings": {"functional": "mTASK"}, "run_in": "mTASK", "in_general": "Each meta-GGA is self-consistent on the ground state's structure and magnetic order, without spin–orbit coupling. Against measured gaps, our mean signed errors for s–p semiconductors and for insulators over 4.5 eV were: TASK +0.1 and −0.5 eV, mTASK +0.4 and +0.5, LAK −0.2 and −2.4, HLE17 −0.3 and −1.7, and r²SCAN −0.6 and −2.5. All were low for oxides with empty d shells, and TASK averaged −0.7 in oxides and fluorides. VASP gives the levels, and our own scripts find the band edges. Any check in GPAW calls Libxc through a wrapper of our own for LAK and HLE17, and makes some of its PAW files afresh."}, "structure": {"cell": {"a": 5.503, "b": 5.579, "c": 15.452}, "sites": [["Na", "4c", 0.2582, 0.25, 0], ["Na", "4d", 0.2598, 0.2034, 0.25], ["Nb", "8e", 0.2438, 0.724, 0.1252], ["O", "4c", 0.6827, 0.25, 0], ["O", "4d", 0.1812, 0.7752, 0.25], ["O", "8e", 0.0411, 0.0449, 0.1079], ["O", "8e", 0.4579, 0.0337, 0.6428]], "relaxed_in": "r²SCAN", "starting_structure": "a measured one from the Crystallography Open Database"}, "values": {"band_gap_in_mTASK_in_eV": 3.52, "excess_of_the_least_direct_gap_over_the_band_gap_in_mTASK_in_eV": 0.01}, "notes_on_the_results": {"notes": ["Band gap in mTASK, by VASP, on the structure that r²SCAN gave: 3.52 eV, indirect, from the zone-boundary point k = (0.5, 0.5, 0) to Γ. The least direct gap is 3.54 eV, at Γ. Here k is in the reciprocal axes of the conventional cell.", "Band gap in r²SCAN itself, by our DFT code in the ground state: 2.91 eV, direct, at Γ."]}, "run_times": {"this_calculation": ["VASP, mTASK ground state and band-edge search (40 atoms, 18 k-points): 32 min on 16 vCPUs (Intel Xeon)."]}}